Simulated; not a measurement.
{"formula": "MoRh5", "space_group": "Cmmm", "property": "relaxed structure and formation energy", "method": {"name": "r²SCAN", "program": "dft", "known_error": "On alloys and other crystals with few anions or none in our tests, it missed measured formation enthalpies by 0.05 eV per atom and volumes by 1.5% on average. Its competing phases and elements may have used any of our builds. Put on one zero, their energies agreed within 0.13 meV per atom in nine of ten, but about one magnetic run in fifty ended in another state."}, "notes": ["A learned potential took the relaxation's first steps, and DFT finished it. No distortion of lower symmetry was looked for, except any that an order of spins or orbitals brings, so the crystal may be unstable against one.", "The hull is built from a list of measured and predicted phases of these elements, in the same method. Most of those were relaxed by a learned potential and then loosely by DFT, which in a few left the potential's cell as it was.", "In our tests the cohesive energies of 22 transition metals missed by 0.4 eV per atom on average, and a compound carries its elements' errors in proportion.", "The states at the Fermi level are averaged over about 0.1 eV.", "A label such as Rh1 counts that element's sites, in the structure's order.", "The formation energy is relative to bcc Mo and fcc Rh.", "Our list of phases has no other structure of this formula, so none was compared."], "values": {"formation_energy_eV_per_atom": -0.178, "energy_above_hull_meV_per_atom": 8, "cohesive_energy_eV_per_atom": 5.65, "band_gap_eV": 0.0, "states_at_fermi_level_per_eV_per_atom": 0.76, "unenhanced_sommerfeld_coefficient_mJ_per_K2_per_mol_of_atoms": 1.8, "density_g_per_cm3": 12.1, "volume_Å3_per_atom": 13.96, "magnetic_order": "none", "dimensions_of_bonding": 3, "is_polar": false, "nearest_neighbours_Å": {"Mo–Rh": 2.64, "Rh–Rh": 2.65}, "neighbours": {"Mo": "12 Rh (4 at 2.64, 4 at 2.69 and 4 at 2.71 Å) [cuboctahedron]", "Rh1": "8 Rh (4 at 2.65 and 4 at 2.68 Å) and 4 Mo at 2.71 Å [cuboctahedron]", "Rh2": "2 Mo at 2.64 Å and 10 Rh at 2.65 to 2.80 Å [cuboctahedron]", "Rh3": "10 Rh at 2.68 to 2.76 Å and 2 Mo at 2.69 Å [cuboctahedron]"}, "shortest_distances_of_other_pairs_Å": {"Mo–Mo": 3.82}, "lowest_mixture_of_other_formulas": [{"formula": "MoRh8", "space_group": "I4/mmm", "share_of_atoms": 0.6, "formation_energy_eV_per_atom": -0.137, "structure_is_from": "OQMD"}, {"formula": "MoRh3", "space_group": "P6_3/mmc", "share_of_atoms": 0.4, "formation_energy_eV_per_atom": -0.262, "structure_is_from": "the Materials Project"}], "energy_above_that_mixture_meV_per_atom": 8}, "structure": {"cell": {"a": 3.824, "b": 11.385, "c": 3.848}, "sites": [["Mo", "2a", 0, 0, 0], ["Rh", "2c", 0.5, 0, 0.5], ["Rh", "4i", 0, 0.3397, 0], ["Rh", "4j", 0, 0.1654, 0.5]], "relaxed_in": "r²SCAN", "before_relaxation": {"source": "a calculated one from the Alexandria database", "space_group": "Cmmm", "cell": {"a": 3.866, "b": 11.504, "c": 3.879}, "sites": [["Mo", "2a", 0, 0, 0], ["Rh", "2c", 0.5, 0, 0.5], ["Rh", "4i", 0, 0.3394, 0], ["Rh", "4j", 0, 0.1653, 0.5]]}}, "notes_on_the_results": {"notes": ["The relaxed crystal is itself among the listed phases, one from Alexandria.", "No lower state came from starting with parallel or opposed spins."]}, "run_times": {"relaxation_and_ground_state": ["The learned potential PET-MAD, first guess at the structure, which DFT may not use (6 atoms): 14 s on 4 vCPUs (Intel Xeon).", "r²SCAN single point, 11 runs (6 atoms): from 6 s (378 k-points, light settings) to 26 s (378 k-points, spin-polarised, light settings) on 4 vCPUs, summing to 2.5 min.", "r²SCAN relaxation (6 atoms, 480 k-points, 5 steps): 13 s on 4 vCPUs (AMD EPYC).", "r²SCAN single point with band energies (6 atoms, 540 k-points, bands at 375 k-points): 27 s on 4 vCPUs (Intel Xeon).", "Together these used 13 vCPU-minutes."]}}